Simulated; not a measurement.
{"formula": "CoCrSe3", "space_group": "Cmc2_1", "property": "magnetic ground state among collinear orders", "method": {"name": "r²SCAN", "program": "dft", "known_error": "On metals of V to Ni other than oxides and halides in our tests, it told rightly whether a magnet has a net moment or is an antiferromagnet in 82 of 96, made strong magnets' net moments 14% too large on average, and gave moments to 13 of 22 that have no magnetic order. Its competing phases and elements may have used any of our builds. Put on one zero, their energies agreed within 0.13 meV per atom in nine of ten, but about one magnetic run in fifty ended in another state."}, "notes": ["The moments are spins alone, and a site's is that within a sphere whose radius is about 0.4 of its atom's shortest bond.", "A label such as Se1 counts that element's sites, in the structure's order.", "The polarisation is averaged over about 0.1 eV.", "Moments that are too large can reverse the polarisation's sign, as they do in iron.", "In our tests r²SCAN made most magnetic metals' net moments too large, a few by over half. A weak moment can be several times too large, and even a large one may not be real.", "Without a U, r²SCAN can turn an insulating sulfide or selenide with moments into a metal, as r²SCAN did GaV₄S₈ in our tests, though most such metals had no gap in HSE06 either."], "caution": "Some of these results are doubtful; see the notes after them.", "values": {"magnetic_order": "ferromagnetic", "kind_of_order_is_decided_in_this_method": true, "net_moment_μB_per_formula_unit": 4.22, "magnetisation_T": 0.53, "site_moments_μB": {"Co": 1.72, "Cr": 2.83, "Se1": -0.17, "Se2": -0.24, "Se3": -0.06}, "spin_polarisation_at_fermi_level_percent": 29, "list_of_orders": [{"order": "parallel spins", "energy_meV_per_magnetic_atom": 0}, {"order": "spins opposed in all of the Co–Co pairs at 2.65 Å, none at 3.69 Å, none of the Cr–Cr pairs at 4.39 Å and all of the Co–Co pairs at 4.54 Å", "energy_meV_per_magnetic_atom": 43}, {"order": "spins opposed in none of the Co–Co pairs at 2.65 Å, none at 3.69 Å, all of the Cr–Cr pairs at 4.39 Å and none of the Co–Co pairs at 4.54 Å", "energy_meV_per_magnetic_atom": 53}, {"order": "Co opposed to Cr", "energy_meV_per_magnetic_atom": 91}]}, "structure": {"cell": {"a": 3.689, "b": 18.877, "c": 5.291}, "sites": [["Co", "4a", 0, 0.0052, 0], ["Cr", "4a", 0, 0.3289, 0.0172], ["Se", "4a", 0, 0.117, 0.25], ["Se", "4a", 0, 0.2119, 0.7986], ["Se", "4a", 0, 0.4471, 0.2332]], "relaxed_in": "r²SCAN", "starting_structure": "a calculated one from the Alexandria database"}, "ground_state": {"method": "r²SCAN", "program": "dft", "energy_above_hull_meV_per_atom": 102}, "notes_on_the_results": {"notes": ["By their coarse meshes of k-points, the list's energies can be several meV off.", "This is the lowest state found from 22 collinear starts. The list's distances and energies, per Co or Cr atom, are from rougher runs with fewer k-points, on the structure relaxed from parallel spins. With the two compared states relaxed and with the full k-points, the best other state lies 29 meV per Co or Cr atom higher. The list leaves out further states, from +63 up."]}}